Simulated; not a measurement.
{"formula": "YCo2Cu", "space_group": "R3m", "property": "optical response and colour of a metal", "method": {"name": "r²SCAN", "program": "dft", "known_error": "In our tests on 21 metals, its reflectance near 633 nm missed the measured one by 4 percentage points in the median, but by 19 to 28 in copper, TiN and AuAl₂, and in an earlier test by 38 in VN."}, "notes": ["The spectrum is that of independent particles, without local fields or spin–orbit coupling. The free electrons' damping isn't calculated, but taken as 0.1 eV. The transitions between bands are smeared by 0.1 eV, and their lifetimes, which would smooth peaks and dips, are left out.", "A reflectance is a flat surface's at normal incidence, and the colour is that of its mirror reflection in daylight. They and ε are means over polarisations. The film is free-standing and has that mean ε, and the sunlight is AM1.5G. The sphere is far smaller than the wavelength, and a value for a range is a mean over photon energy.", "r²SCAN puts the filled d bands of Cu too high, so any transitions from them begin too low, in a true metal by some tenths of an eV. These are the figures of the magnetic order that is given, and can change much with that order. The plasma energy and colour can be far off if the moments are false.", "The lowest plasmon is taken as the first energy at which ε₁ rises through zero with an ε₂ under 2, or under 5 if that zero is sharp. The strongest peak of energy loss can lie far higher. Over 8 eV ε₁ often grazes zero, so the plasmon can be many eV wide, and another zero could have counted. Its energy hasn't been tested against measurement.", "The remaining notes are on the crystal's structure and ground state.", "r²SCAN puts the magnetic metals Cr, Fe and Co too low in energy beside many of their compounds, so one that has been made can seem unstable, most of all where that element is among its competing phases.", "r²SCAN can give a metal moments that are too large, or that the real one lacks, and can choose the wrong order."], "structure": {"cell": {"a": 3.98, "c": 14.388}, "sites": [["Y", "3a", 0, 0, 0], ["Co", "3a", 0, 0, 0.1969], ["Co", "3a", 0, 0, 0.5192], ["Cu", "3a", 0, 0, 0.7988]], "relaxed_in": "r²SCAN", "starting_structure": "a calculated one from the Alexandria database"}, "values": {"unscreened_plasma_energy_of_free_electrons_eV": 3.78, "least_unscreened_plasma_energy_over_polarisations_eV": 3.02, "polarisation_of_plasmon_and_onset": "across c", "lowest_plasmon_eV": 12.82, "interband_onset_eV": null, "reflectance_percent": {"450 nm": 55, "550 nm": 54, "633 nm": 55, "650 nm": 56}, "permittivity_at_633_nm": {"ε1": -1.9, "ε2": 20}, "interband_ε2": {"0.5 eV": 45, "0.75 eV": 35, "1 eV": 34, "1.25 eV": 28, "1.5 eV": 27, "2 eV": 19, "3 eV": 14, "5 eV": 5.9}, "plasmonic_quality_−ε1/ε2_at_633_nm": 0.09, "colour_CIELAB": {"L*": 79, "a*": 0, "b*": -1, "C*": 1}, "sunlight_absorbed_by_an_opaque_piece_percent": 42, "daylight_through_a_10_nm_film_percent": 23, "width_of_hyperbolic_range_eV": 0.0, "absorption_of_a_small_sphere_in_water_um2_per_um3": {"400 to 700 nm": 14, "700 to 1350 nm": 5.0}, "mean_interband_ε2_from_800_to_2500_nm": 33}, "ground_state": {"method": "r²SCAN", "program": "dft", "energy_above_hull_meV_per_atom": 82, "magnetic_order": "ferromagnetic"}, "notes_on_the_results": {"notes": ["The free electrons' plasma energy is 3.78 eV (4.1 across c and 3.0 along c). The plasmon is given for light polarised across c, where the crystal conducts best. That polarisation's ε₁ first rises through zero at 1.15 eV, but with an ε₂ of 32 that is too damped to count as a plasmon. The lowest zero that is sharp, or has little loss, is the plasmon at 12.82 eV.", "For light polarised across c, the ε₂ of the transitions between bands is already over 1 at 0.3 eV, the lowest energy that is looked at, so no onset is given. A clear window, in which it stays under 1 just above the plasmon, is looked for only where the plasmon lies under 5 eV.", "At 633 nm, by axis, ε is −5.6 + 23i across c and 5.5 + 14i along c. Depending on the polarisation, it reflects 61% across c and 43% along c, a contrast of 17 points by the unrounded values.", "The absorption of a small sphere of it in water has no strong, clear peak between 0.5 and 5 eV, but rises to 90 μm² per μm³ by 5 eV. The sphere's plasmon needs ε₁ near −3.5 and a small ε₂.", "From 1.40 eV to 3.39 eV, ε₁ is negative for one polarisation and positive for another, and that is the widest of several such stretches. But to count as hyperbolic it has to be larger in size than ε₂ in both, and no such range is 0.05 eV wide. Within that stretch it comes nearest at 2.48 eV, where ε is −7.0 + 19i across c and 5.4 + 15i along c."]}, "run_times": {"this_property": ["r²SCAN single point with independent-particle optics (4 atoms, 4,000 k-points, 71 bands, k·p interpolation between the k-points, spin-polarised): 70 s on 16 vCPUs (AMD EPYC)."]}}